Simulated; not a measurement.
{"formula": "RhSnBi", "space_group": "F-43m", "property": "orbital make-up of the electronic states", "method": {"name": "r²SCAN, with Löwdin's projections of the states", "program": "our DFT code", "known_error": "In our tests on 61 crystals, our DFT code and VASP agreed within 0.05 eV on a centre and 1 point on a share nine times in ten, but another choice of orbitals often changes a share by 10 to 60% of itself, and typically moves a centre by 0.1 eV, or by 0.3 for an early metal's d and 0.7 for a metal's p."}, "notes": ["Our DFT code projects the states on free atoms' orbitals, made orthogonal by Löwdin's method, and our own script averages over energy, so counts and shares are approximate.", "A shell's centre is the mean energy of the middle 80% of its filled states, over all its element's atoms, and its marks are the means around their 10% and 90% points. Its count includes its share of the bonds, so a formally empty shell has one too.", "Energies are from the Fermi level, and states are counted down to −12 eV, or −17 for Sn 5s, Sn 5p, Bi 6s and Bi 6p. A shell may have gaps between its marks, so its centre is a mean and needn't be a level. Weight in a distant band can pull a mark far out, and the centre too.", "Densities of states are of both spins, and are converged to about 5%, except beside narrow peaks and in dips. Those at the Fermi level are averaged over about 0.1 eV, so beside a steep edge they take in its tail.", "The rest of the states lies in shells that aren't named, such as most elements' outer s, or in no orbital, as between the atoms. Most metals' empty p shells aren't projected on, so their neighbours' counts and shares take in part of that weight.", "These states are calculated without spin–orbit coupling, which would split Bi 6p and Sn 5p."], "values": {"filled_shells": {"Rh 4d": {"electrons_per_atom": 8.5, "centre_eV": -2.52, "lower_mark_eV": -4.4, "upper_mark_eV": -1.2}, "Sn 5s": {"electrons_per_atom": 1.5, "centre_eV": -7.48, "lower_mark_eV": -9.5, "upper_mark_eV": -2.4}, "Sn 5p": {"electrons_per_atom": 2.4, "centre_eV": -3.43, "lower_mark_eV": -8.5, "upper_mark_eV": -0.8}, "Bi 6s": {"electrons_per_atom": 1.7, "centre_eV": -11.38, "lower_mark_eV": -12.5, "upper_mark_eV": -4.8}, "Bi 6p": {"electrons_per_atom": 3.0, "centre_eV": -3.77, "lower_mark_eV": -7.5, "upper_mark_eV": -0.9}}, "states_at_the_fermi_level_per_eV_per_atom": 0.58, "mean_states_per_eV_per_atom_in_ranges_from_the_fermi_level": {"−1.5 to 0 eV": 0.58, "−0.3 to 0 eV": 0.47, "0 to 0.3 eV": 0.69, "0 to 1.5 eV": 0.43}, "shares_at_the_fermi_level_percent": {"Rh 4d": 32, "Sn 5p": 25, "Bi 6p": 24, "Sn 5s": 9, "Bi 6s": 6, "the rest": 4}, "states_at_the_fermi_level_per_eV_per_atom_of_its_element": {"Rh 4d": 0.55, "Sn 5s": 0.15, "Sn 5p": 0.44, "Bi 6s": 0.1, "Bi 6p": 0.41}}, "structure": {"cell": {"a": 6.53}, "sites": [["Rh", "4a", 0, 0, 0], ["Sn", "4c", 0.25, 0.25, 0.25], ["Bi", "4d", 0.75, 0.75, 0.75]], "relaxed_in": "r²SCAN", "starting_structure": "a calculated one from the Alexandria database"}, "ground_state": {"method": "r²SCAN", "program": "our DFT code", "energy_above_hull_meV_per_atom": 122, "magnetic_order": "none"}, "notes_on_the_results": {"notes": ["Within 1.5 eV of the Fermi level the density of states, per eV and atom and averaged over about 0.1 eV, is highest (0.94) at −1.30 eV. It stays above half of that from −2.88 to −0.78 eV, which reaches beyond those 1.5 eV. Within 1.5 eV of the Fermi level it is lowest (0.14) at +1.40 eV.", "The remaining notes are on the crystal's structure and ground state.", "Spin–orbit coupling takes the ground state's density of states at the Fermi level from 0.58 to 0.45 per eV per atom."]}, "run_times": {"this_property": ["Our DFT code, r²SCAN single point with density of states (3 atoms, 10×10×10 k-mesh, 17×17×17 k-mesh for the density of states): 27 s on 4 vCPUs (Intel Xeon)."]}}